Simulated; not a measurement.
{"formula": "C14H28CoN2O12", "space_group": "P-1", "property": "refractive index and optical absorption", "method": {"name": "r²SCAN+U+rVV10 by independent particles, moved to HSE06's gap, without excitons, local fields, phonons or spin–orbit coupling", "program": "dft", "known_error": "We have no test on magnets, and in our tests on 54 other crystals with direct gaps over 1.2 eV, it missed the refractive index measured below the gap by 3% on average."}, "notes": ["In a magnet one shift for all transitions is crude, and those within an ion's own shell, which colour many such crystals, are missing. Local fields would lower the index and the absorption most for light polarised perpendicular to its chains.", "The onsets share the error of HSE06's gap. In our tests on 44 magnetic insulators of 3d metals, HSE06 missed the measured gap, mostly an edge of absorption, by 0.7 eV on average, and was usually too wide.", "Coordinates of k are in the reciprocal axes of the conventional cell.", "The remaining notes are on the crystal's structure and ground state.", "In our tests on oxides, the gap in r²SCAN with a U missed measured ones by 0.5 eV on average, and was about as often too wide as too narrow.", "r²SCAN+U+rVV10 can choose the wrong magnetic order, or give one to a crystal that really has none."], "caution": "Some of these results are doubtful; see the notes after them.", "structure": {"cell": {"a": 6.863, "b": 7.685, "c": 9.737, "alpha": 79.44, "beta": 87.6, "gamma": 71.03}, "sites": [["N", "2i", 0.0417, 0.8069, 0.1898], ["H", "2i", 0.0631, -0.0206, 0.6969], ["H", "2i", 0.094, 0.1806, 0.4775], ["H", "2i", 0.114, 0.3525, 0.3026], ["H", "2i", 0.1375, 0.5759, 0.0937], ["H", "2i", 0.2422, 0.1934, 0.0178], ["H", "2i", 0.2464, 0.0865, 0.1718], ["H", "2i", 0.303, 0.7646, 0.868], ["H", "2i", 0.3974, 0.8112, 0.9999], ["H", "2i", 0.3595, 0.4049, 0.5873], ["H", "2i", 0.3726, 0.3854, 0.8407], ["H", "2i", 0.4158, 0.902, 0.4046], ["H", "2i", 0.3906, 0.6228, 0.3652], ["H", "2i", 0.4373, 0.176, 0.8134], ["H", "2i", 0.5082, 0.0548, 0.334], ["Co", "1a", 0, 0, 0], ["C", "2i", 0.0097, 0.5637, 0.4353], ["C", "2i", 0.0209, 0.1292, 0.6916], ["C", "2i", 0.0385, 0.2441, 0.5682], ["C", "2i", 0.0755, 0.4982, 0.3107], ["C", "2i", 0.0892, 0.6231, 0.1919], ["C", "2i", 0.3991, 0.6425, 0.6492], ["C", "2i", 0.4745, 0.4765, 0.5756], ["O", "2i", 0.1539, 0.1554, 0.0919], ["O", "2i", 0.2832, 0.8582, 0.9307], ["O", "2i", 0.3423, 0.6085, 0.7739], ["O", "2i", 0.3978, 0.8016, 0.5868], ["O", "2i", 0.3986, 0.2528, 0.8865], ["O", "2i", 0.4331, 0.9729, 0.3128]], "relaxed_in": "r²SCAN+U+rVV10 (U = 2.3 eV on Co)", "starting_structure": "a measured one from the Crystallography Open Database"}, "values": {"refractive_index_at_long_wavelengths": 1.68, "electronic_permittivity": 2.83, "refractive_index_at_589_nm": 1.72, "refractive_index_at_589_nm_by_polarisation": {"at 15° from a": 1.51, "at 36° from b": 1.73, "at 44° from c": 1.9}, "birefringence_at_long_wavelengths": 0.327, "birefringence_at_589_nm": 0.388, "abbe_number": 19, "onset_of_direct_absorption_at_1_per_μm_eV": 3.25, "onset_above_band_gap_eV": 0.03, "onset_of_direct_absorption_at_10_per_μm_eV": 3.35, "direct_absorption_at_589_nm_per_μm": 0, "efficiency_of_an_ideal_solar_cell_0.5_μm_thick_by_direct_absorption_percent": 1.8}, "ground_state": {"method": "r²SCAN+U+rVV10", "program": "dft", "energy_above_hull_meV_per_atom": 94, "magnetic_order": "ferromagnetic", "kind_of_order_is_decided_in_this_method": false}, "notes_on_the_results": {"notes": ["Every transition is moved up by 0.84 eV, which makes the least direct gap 3.25 eV, as in HSE06. The band gap in HSE06 is 3.22 eV, and without a phonon or the flip of a spin nothing is absorbed between the two.", "The transition across r²SCAN+U+rVV10's least direct gap, at the zone-boundary point k = (0, 0.5, 0.5), is weak: its Kane energy 2|p|²/m is 0.06 eV, as a mean over polarisations. The first transition at that point whose mean Kane energy is 1 eV or more lies 1.28 eV higher.", "Some polarisation reaches 1 per μm at 3.25 eV, but from 3.70 to 4.04 eV none does, and only at 5.27 eV do they all. The first polarisation lies at 38° from c and the last at 29° from a, 64° apart. In between, the strongest absorption falls back to 0.00 per μm, at 3.98 eV.", "Up to 10 eV, the mean ε₂, smoothed by 0.1 eV, has peaks of 0.77 at 3.4 eV, 2.9 at 4.8 eV, 2.3 at 6.6 eV and 1.8 at 7.7 eV.", "A weaker band lies below the main absorption, and the onset at 1 per μm may be either's.", "The remaining notes are on the crystal's structure and ground state.", "Its volume ends 7% smaller than in the measured structure from which it began. The calculation leaves out thermal and zero-point expansion.", "The lowest calculated mixture of competing phases rests on the fitted energy of Co, with which that metal's compounds are usually off by 0.1 eV for each of its atoms, and seldom by over 0.3. Alloys and other metal-rich compounds of Co are left out in r²SCAN+U+rVV10, and one of them might lower the mixture.", "The magnetic order is undecided, since the lowest states are too close to rank with confidence."]}, "run_times": {"this_property": ["HSE06 single point with band energies (57 atoms, 18 k-points, bands at 6 k-points, spin-polarised): 98 s on 16 vCPUs (AMD EPYC).", "r²SCAN+U+rVV10 single point with independent-particle optics (57 atoms, 96 k-points, 223 bands, k·p interpolation between the k-points, spin-polarised): 2.8 min on 16 vCPUs (AMD EPYC).", "r²SCAN+U+rVV10 single point with independent-particle optics (57 atoms, 96 k-points, 1 k-point for the optics, 77 empty bands, spin-polarised): 2.4 min on 16 vCPUs (AMD EPYC).", "Together these used 1.8 vCPU-hours."]}}